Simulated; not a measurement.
{"formula": "Mg2NbPt3Sb3", "space_group": "Cc", "property": "electric field gradients and quadrupole couplings", "method": {"name": "r²SCAN", "program": "dft", "known_error": "In our tests on 74 crystals, 83 quadrupole couplings of various elements lay typically 10% from the measured ones, and within 25% four times in five, though small ones can be far off."}, "notes": ["The gradients are for atoms at rest. Vzz is the tensor's principal value of largest size. A coupling is the size of eQVzz/h, for the isotope's tabulated quadrupole moment Q (Stone, IAEA, INDC(NDS)-0833, 2021). A site's number counts its element's sites in the structure's order.", "Spin–orbit coupling is left out, which can move the gradients at and beside Pt and Sb. In our tests it moved some heavy elements' by next to nothing, and Bi's in Bi₂Se₃ by over half.", "The remaining notes are on the crystal's structure and ground state.", "With spin–orbit coupling a gap in r²SCAN is usually too narrow, so it needn't be nearer the real one than the gap without."], "caution": "Some of these results are doubtful; see the notes after them.", "structure": {"cell": {"a": 7.697, "b": 13.323, "c": 7.701, "beta": 109.51}, "sites": [["Mg", "4a", 0, 0.0833, 0], ["Mg", "4a", 0.0049, 0.2515, 0.5005], ["Nb", "4a", 0.0047, 0.417, 0.0015], ["Pt", "4a", 0.3651, 0.416, 0.1221], ["Pt", "4a", 0.3837, 0.2425, 0.6231], ["Pt", "4a", 0.3882, 0.0755, 0.1353], ["Sb", "4a", 0.243, 0.0849, 0.7547], ["Sb", "4a", 0.2557, 0.2465, 0.25], ["Sb", "4a", 0.2617, 0.412, 0.7486]], "relaxed_in": "r²SCAN", "starting_structure": "a calculated one from the Open Quantum Materials Database"}, "values": {"sites": {"Mg1": {"Vzz_1e21_V_per_m2": 0.35, "asymmetry": 0.12, "isotope": "25Mg", "quadrupole_coupling_size_MHz": 1.69, "highest_NQR_line_MHz": 0.505}, "Mg2": {"Vzz_1e21_V_per_m2": 0.28, "asymmetry": 0.36, "isotope": "25Mg", "quadrupole_coupling_size_MHz": 1.36, "highest_NQR_line_MHz": 0.397}, "Nb": {"Vzz_1e21_V_per_m2": -0.93, "asymmetry": 0.42, "isotope": "93Nb", "quadrupole_coupling_size_MHz": 7.2, "highest_NQR_line_MHz": 1.18}, "Pt1": {"Vzz_1e21_V_per_m2": null}, "Pt2": {"Vzz_1e21_V_per_m2": null}, "Pt3": {"Vzz_1e21_V_per_m2": null}, "Sb1": {"Vzz_1e21_V_per_m2": 5.97, "asymmetry": 0.84, "Vzz_axis": "at 21° to its shortest bond (to Pt)", "isotope": "121Sb", "quadrupole_coupling_size_MHz": 78.3, "highest_NQR_line_MHz": 21.3}, "Sb2": {"Vzz_1e21_V_per_m2": -3.69, "asymmetry": 0.56, "Vzz_axis": "at 49° to its shortest bond (to Pt)", "isotope": "121Sb", "quadrupole_coupling_size_MHz": 48.4, "highest_NQR_line_MHz": 13.8}, "Sb3": {"Vzz_1e21_V_per_m2": 7.1, "asymmetry": 0.5, "Vzz_axis": "at 17° to its shortest bond (to Pt)", "isotope": "121Sb", "quadrupole_coupling_size_MHz": 93.3, "highest_NQR_line_MHz": 26.8}}}, "ground_state": {"method": "r²SCAN", "program": "dft", "energy_above_hull_meV_per_atom": 0, "magnetic_order": "none"}, "notes_on_the_results": {"notes": ["In 10²¹ V/m², Vzz comes out as +6.99 (asymmetry 0.21) at Pt1, +6.37 (asymmetry 0.34) at Pt2 and +6.24 (asymmetry 0.63) at Pt3. That isn't given as a value, since it's what is left of large parts that cancel, on which our codes have disagreed.", "By Löwdin's projections, Sb1's p orbital along the axis of Vzz holds 1.27 electrons, and the two across it 1.31 each on average; Sb2's p orbital along the axis of Vzz holds 1.27 electrons, and the two across it 1.31 each on average; Sb3's p orbital along the axis of Vzz holds 1.26 electrons, and the two across it 1.32 each on average. These counts move charge from anions to cations, so they compare only between sites with like neighbours, and to about 0.03 electron. In our tests an imbalance of under 0.2 electron followed the gradient poorly.", "Where the asymmetry is near 1, Vzz's sign and axis say little.", "The remaining notes are on the crystal's structure and ground state.", "The ground state's band edges weren't searched for again with spin–orbit coupling, so its gap with that may be too wide.", "Without spin–orbit coupling, a narrow gap in r²SCAN of a compound of Sb, Te, Hg or Tl can be too wide as well as too narrow."]}, "run_times": {"this_property": ["r²SCAN single point with electric field gradients (18 atoms, 96 k-points): 23 s on 16 vCPUs (AMD EPYC).", "r²SCAN single point (18 atoms, 96 k-points): 26 s on 16 vCPUs (AMD EPYC).", "Together these used 13 vCPU-minutes."]}}